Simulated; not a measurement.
{"formula": "CaScO(AsO4)", "space_group": "C2/c", "property": "surface energy and band edges", "of": {"face": "(1 1 0)", "termination": "O, with CaOAs at 1.47 Å beneath it as cut"}, "method": {"name": "r²SCAN on a slab, with HSE06 for the band edges that are marked so", "program": "dft", "known_error": "In our tests on ten faces, ionisation energies were on average 0.4 eV off in HSE06 and 0.8 in r²SCAN, and up to 1.1 and 1.7 too low (MgO), and seven faces' affinities 0.3 and 0.4 eV off on average, and up to 0.9 and 1.2; the surface energy is untested."}, "notes": ["The cut isn't flat, but goes round some atoms.", "The cut breaks 15.0 Ca–O (2.48 to 2.54 Å) and 5.0 Sc–O (2.17 Å) bonds per nm², for the two new faces together.", "The slab is bare and stoichiometric. A learned potential (PET-OMat) chose its cut and starting positions, from which r²SCAN relaxed it, with its middle held. A reconstruction may have been missed.", "The remaining notes are on the crystal's structure and ground state.", "The gap in r²SCAN is typically 20 to 30% too narrow, by our tests."], "caution": "Some of these results are doubtful; see the notes after them.", "values": {"surface_energy_J_per_m2": 0.91, "ionisation_energy_eV": 7.23, "electron_affinity_eV": 3.55, "ionisation_energy_hse06_eV": 8.03, "electron_affinity_hse06_eV": 3.18, "gap_at_face_eV": 3.68, "tensile_surface_stress_averaged_over_directions_N_per_m": 1.2, "outer_atoms_move_out_from_slab_middle_A": {"O": -0.43}}, "structure": {"cell": {"a": 6.837, "b": 9.097, "c": 7.242, "beta": 112.54}, "sites": [["Ca", "4e", 0, 0.3233, 0.25], ["Sc", "4a", 0, 0, 0], ["As", "4e", 0, 0.6745, 0.25], ["O", "4e", 0, 0.0846, 0.25], ["O", "8f", 0.1122, 0.2187, 0.6254], ["O", "8f", 0.1711, 0.4393, 0.9204]], "relaxed_in": "r²SCAN", "starting_structure": "a calculated one from the Alexandria database", "slab": {"atoms": 48, "thickness_A": 15.6, "surface_cell": {"a": 5.69, "b": 7.24, "gamma": 103.3}}}, "ground_state": {"method": "r²SCAN", "program": "dft", "energy_above_hull_meV_per_atom": 24, "magnetic_order": "none"}, "notes_on_the_results": {"notes": ["The surface energy isn't converged with thickness: a thinner slab gives 0.81 J/m²."]}, "run_times": {"this_property": ["The learned potential PET-OMat, first guess at the structure, which DFT may not use (16 atoms): 10 s on 4 vCPUs (AMD EPYC).", "The learned potential PET-OMat, screening and relaxations of candidate slabs, 3 runs (at most 128 atoms): from 3.1 min (1 face) to 14 min (14 faces) on 16 vCPUs, summing to 21 min.", "r²SCAN relaxation in a fixed cell, 6 runs (cell with vacuum): from 18 s (48 atoms, 9 k-points, 8 steps) to 96 s (96 atoms, 6 k-points, 6 steps) on 16 vCPUs, summing to 4.8 min.", "r²SCAN single point, 8 runs (cell with vacuum): from 9 s (64 atoms, 4 k-points) to 79 s (96 atoms, 8 k-points) on 16 vCPUs, summing to 4.2 min.", "r²SCAN single point, 4 runs: from 13 s (16 atoms, 60 k-points) to 27 s (32 atoms, 6 k-points, cell with vacuum) on 4 vCPUs (Intel Xeon), summing to 80 s.", "r²SCAN single point with band energies, 3 runs (cell with vacuum): from 42 s (96 atoms, 9 k-points, bands at 14 k-points) to 3.4 min (96 atoms, 8 k-points, bands at 22 k-points) on 16 vCPUs, summing to 5.5 min.", "r²SCAN single point with band energies, 2 runs (16 atoms, bands at 1 k-point): 11 s (24 k-points) and 13 s (45 k-points) on 4 vCPUs (Intel Xeon).", "HSE06 single point with band energies (16 atoms, 24 k-points, bands at 1 k-point): 10 s on 16 vCPUs (Intel Xeon).", "HSE06 single point, 3 runs (cell with vacuum): from 48 s (64 atoms, 4 k-points) to 87 s (64 atoms, 6 k-points) on 16 vCPUs, summing to 3.6 min.", "Together these used 11 vCPU-hours.", "These runs were for 3 cuts of its faces together."]}}